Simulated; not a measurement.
{"formula": "AgInAl4Se8", "space_group": "C2", "property": "surface energy and band edges", "of": {"face": "(1 1 -1)", "terminations": ["2 Se, with AgIn at 0.68 Å beneath it as cut", "2 Se, with Al at 0.44 Å beneath it as cut"]}, "method": {"name": "r²SCAN+rVV10 on a slab", "program": "dft"}, "notes": ["The cut breaks 2.9 Al–Se (2.35 to 2.47 Å), 1.4 Ag–Se (2.62 Å) and 1.4 In–Se (2.61 Å) bonds per nm², for the two new faces together.", "The slab's two sides differ, so its energy and stress are their means, and any pair of numbers is in the order of the terminations.", "The slab is bare and stoichiometric. A learned potential (PET-OMat) chose its cut.", "The remaining notes are on the crystal's structure and ground state.", "r²SCAN+rVV10 puts Cu's and Ag's filled d levels too high, so such a compound's gap is typically 0.6 to 1.1 eV too narrow, and can close."], "caution": "Some of these results are doubtful; see the notes after them.", "structure": {"cell": {"a": 8.102, "b": 10.757, "c": 8.107, "beta": 90.42}, "sites": [["Ag", "2a", 0, 0, 0], ["In", "2b", 0, 0.5121, 0.5], ["Al", "2a", 0, 0.5201, 0], ["Al", "2b", 0, 0.9911, 0.5], ["Al", "4c", 0.2419, 0.7567, 0.243], ["Se", "4c", -0.0013, 0.3735, 0.7663], ["Se", "4c", 0.0105, 0.863, 0.734], ["Se", "4c", 0.227, 0.1411, 0.4978], ["Se", "4c", 0.2393, 0.6441, 0.9938]], "relaxed_in": "r²SCAN+rVV10", "starting_structure": "a calculated one from the Materials Project", "slab": {"atoms": 56, "thickness_A": 20.3, "surface_cell": {"a": 6.73, "b": 10.52, "gamma": 100.4}}}, "values": {"mean_surface_energy_J_per_m2": null, "ionisation_energy_eV": null, "electron_affinity_eV": null}, "ground_state": {"method": "r²SCAN+rVV10", "program": "dft", "energy_above_hull_meV_per_atom": 1, "magnetic_order": "none"}, "notes_on_the_results": {"notes": ["As cut, the slab has an electric field inside, from a polar cut or from charge that passes between its sides, and it wasn't relaxed. Another termination of this face needn't have one. Such a field tilts a slab's levels, and makes its energy depend on its thickness. So its figures are unreliable, and none is given as a value."], "on_the_method": {"known_error": "None applies, since it gives no value."}}, "run_times": {"this_property": ["The learned potential PET-OMat, first guess at the structure, which DFT may not use (14 atoms): 6 s on 4 vCPUs (AMD EPYC).", "The learned potential PET-OMat, screening and relaxations of candidate slabs, 4 runs (at most 128 atoms): from 39 s (1 face) to 6.2 min (17 faces) on 16 vCPUs, summing to 9.7 min.", "r²SCAN+rVV10 relaxation in a fixed cell, 4 runs (cell with vacuum): from 47 s (70 atoms, 4 k-points, 9 steps) to 81 s (42 atoms, 9 k-points, 7 steps) on 16 vCPUs, summing to 4.0 min.", "r²SCAN+rVV10 single point, 16 runs: from 18 s (42 atoms, 4 k-points, cell with vacuum) to 8.9 min (84 atoms, 35 k-points, cell with vacuum) on 16 vCPUs, summing to 36 min.", "r²SCAN+rVV10 single point, 5 runs: from 31 s (14 atoms, 3×3×3 k-mesh) to 54 s (14 atoms, 36 k-points) on 4 vCPUs (Intel Xeon), summing to 3.7 min.", "r²SCAN+rVV10 single point with band energies, 2 runs (cell with vacuum): 32 s (42 atoms, 9 k-points, bands at 20 k-points) and 4.3 min (70 atoms, 6 k-points, bands at 14 k-points) on 16 vCPUs.", "r²SCAN+rVV10 single point with band energies, 2 runs (14 atoms, bands at 1 k-point): 29 s (3×3×3 k-mesh) and 44 s (48 k-points) on 4 vCPUs (Intel Xeon).", "HSE06 single point with band energies (14 atoms, 48 k-points, bands at 1 k-point): 72 s on 16 vCPUs (Intel Xeon).", "HSE06 single point, 2 runs (4 k-points, cell with vacuum): 37 s (28 atoms) and 2.9 min (42 atoms) on 16 vCPUs (Intel Xeon).", "Together these used 16 vCPU-hours.", "These runs were for 5 cuts of its faces together."]}}